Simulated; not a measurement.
{"property": "XPS core-level shifts at a defect", "host": "hexagonal La₂O₃", "formula": "La2O3", "space_group": "P-3m1", "defect": "Al on a site of La next to Hf on a site of La", "symbol": "Al_La–Hf_La(-1)", "charge": -1, "series": ["Core-level shifts of Al in hexagonal La₂O₃", "Core-level shifts of Hf in hexagonal La₂O₃", "Core-level shifts of the host's atoms around a guest on a site of La next to Hf on a site of La in hexagonal La₂O₃"], "method": "Every value is calculated by DFT, and not measured, in the plane-wave PAW program VASP 6.6.1. The cell has 120 sites, on a lattice from r²SCAN in our DFT code, with one mean-value k-point, a cutoff of 410 eV and the PAW files Al_GW, Hf_sv_GW, La and O. The start is the lowest state of this charge in an earlier search of many sites, shapes and spins, in r²SCAN and HSE06. Its relaxation is in the meta-GGA r²SCAN, as a closed shell. That state's bonds, charges and core levels are used to choose at most three atoms, within 5.5 Å of the defect. On that structure, r²SCAN, the screened hybrid HSE06 and the GGA PBEsol give each one's binding energy as the difference of two total energies (ΔSCF), without and with a whole core hole. Its electron leaves the cell, the valence electrons relax, and the atoms and the other core electrons are held. The hole has no spin, and there is no spin–orbit coupling. Such an energy holds a constant of the PAW file, so only its shift is given, from a reference in the same supercell. Our own code aligns each cell with the perfect one by its far atoms' core levels, and takes out the potential of a charged defect's images, as Kumagai and Oba's point charges (Phys. Rev. B 89, 195205) in the crystal's calculated static permittivity. Bader charges are from critic2, with the smooth valence density summed in the whole density's basins, so they can differ from all-electron ones. The warm-ups start from neutral atoms' density, which in a charged cell draws a harmless warning from VASP's mixer (BRMIX).", "definitions": "A positive shift is to a higher binding energy. It's that between two peaks of one sample, with one Fermi level, in the limit of few defects. A defect that moves the Fermi level also moves all the peaks together, which isn't counted. A charged defect's own potential is counted, with no screening by free carriers or by a nearby defect of the other sign. The initial-state part is from the Kohn–Sham core level in the ground state, and the screening part is the rest, which is negative where the electrons screen the hole better than at the reference. The final state is the one that an SCF with a closed shell reached, and there are no satellites, widths or intensities. Few atoms lie beside a dilute defect, so a shift doesn't show that its peak could be seen. A small v is a vacancy.", "lab_check": "This method missed its lab check, whose mark was a mean miss of 25%. On 36 shifts of a host's atom with one or two known bonds changed, r²SCAN's mean miss was 0.63 eV, or 56% of the measured shifts' mean size (59% in HSE06 and 52% in PBEsol). Of the 34 that were measured at 0.3 eV or more, it gave 33 the right sign and 1 almost no shift, but it gave the smaller shift of Si–H in silicon the wrong sign. All are lines of O, C, Si, Ge or As, so no metal's line was checked, and none was measured at a lone defect in a bulk crystal. They are of the same bond at a surface, at an interface or in a film, where its strain, screening and charge differ. Our shift was too large in 13 of the 14 where our defect was charged (mostly O–H), and too small in 15 of the 22 where it was neutral. On 6 shifts between two forms of a guest, mostly in heavily doped or implanted samples, r²SCAN's mean miss was 2.55 eV (89%), with every sign right. Most of that miss is from two shifts in SiO₂ between forms of opposite charge, which it made about 2.5 times too large.", "known_error": "In our tests in r²SCAN, a cell about twice as large moved 35 shifts at 16 charged defects by a mean 0.02 eV (1.5% of their mean size) and at most 0.08, and 12 shifts at 6 neutral ones by a mean 0.04 eV (6%) and at most 0.15, at a deep defect in silicon. A cutoff of 600 eV with harder PAW files for the light elements moved 20 shifts by a mean 0.01 eV (0.7%). Like atoms' core levels in the perfect cells differ by up to 0.04 eV, and mostly by under 0.01, so a shift of under 0.1 eV means little. Searching 61 defects again, with three times the random moves, found a lower state at 7 of their 183 stable charges (4%).", "notes": ["In our tests on a few gas molecules, the frozen core of this PAW file for Al put two Al 2p shifts a mean 0.15 eV (12%) off all-electron ΔSCF's in PySCF.", "In our tests on a few gas molecules, this PAW file for Hf, with its frozen core, made Hf 4f shifts from the HfO₂ molecule's line about 0.3 eV (19%) larger than all-electron ΔSCF's in PySCF."], "lines": [{"line": "Al 2p", "atom": "Al1", "which": "the defect's own Al", "neighbours_in_r²SCAN": "4 O at 1.77 to 1.84 Å, 1 Hf at 3.14 Å and 2 La at 3.23 Å", "Bader_charge_in_r²SCAN_e": 2.44, "against": "the line of Al_La(0) in the same crystal", "shift_eV": {"r²SCAN": -0.22, "HSE06": -0.23, "PBEsol": -0.22}, "agreement_between_methods": "The three methods agree on the sign. They span 0.01 eV, or 4% of their mean size.", "parts_in_r²SCAN_eV": {"initial_state": -0.1, "screening": -0.12}, "alignment_and_images_included_in_r²SCAN_eV": -0.12, "reference_sites_in_r²SCAN": [{"neighbours": "4 O at 1.79 to 1.82 Å", "Bader_charge_e": 2.45}]}, {"line": "Hf 4f", "atom": "Hf2", "which": "the defect's own Hf", "neighbours_in_r²SCAN": "5 O at 2.04 to 2.34 Å and 1 Al at 3.14 Å", "Bader_charge_in_r²SCAN_e": 1.88, "against": "the line of Hf_La(+1) in the same crystal", "shift_eV": {"r²SCAN": -1.37, "HSE06": -1.52, "PBEsol": -1.08}, "agreement_between_methods": "The three methods agree on the sign. They span 0.44 eV, or 33% of their mean size.", "parts_in_r²SCAN_eV": {"initial_state": -0.66, "screening": -0.71}, "alignment_and_images_included_in_r²SCAN_eV": -0.31, "reference_sites_in_r²SCAN": [{"neighbours": "6 O at 2.11 to 2.17 Å", "Bader_charge_e": 2.59}]}, {"line": "O 1s", "atom": "O3", "which": "the O whose bonds the defect changes most, or one of several such, which is on or near a site of its own, 1.8 Å from the nearest part of the defect", "neighbours_in_r²SCAN": "1 Al at 1.77 Å, 1 Hf at 2.34 Å and 2 La at 2.48 to 2.49 Å", "Bader_charge_in_r²SCAN_e": -1.53, "against": "the line of O on the same kind of site in the perfect crystal", "shift_eV": {"r²SCAN": 0.5, "HSE06": 0.48, "PBEsol": 0.48}, "shift_from_the_mean_line_of_all_its_sites_eV": {"r²SCAN": 0.63, "HSE06": 0.61, "PBEsol": 0.61}, "agreement_between_methods": "The three methods agree on the sign. They span 0.02 eV, or 4% of their mean size.", "parts_in_r²SCAN_eV": {"initial_state": 0.21, "screening": 0.29}, "alignment_and_images_included_in_r²SCAN_eV": -0.27, "reference_sites_in_r²SCAN": [{"share": 0.33, "neighbours": "6 La at 2.73 Å", "Bader_charge_e": -1.44, "shift_from_the_mean_eV": -0.26}, {"is_this_atom's": true, "share": 0.67, "neighbours": "4 La at 2.37 to 2.45 Å", "Bader_charge_e": -1.36, "shift_from_the_mean_eV": 0.13}]}], "structure_in_r²SCAN": {"shape": "One Al lies 0.95 Å from a 7-fold site of La, with 4 O at 1.77 to 1.84 Å, 1 Hf at 3.14 Å and 2 La at 3.23 Å. One Hf lies 0.50 Å from a 7-fold site of La, with 5 O at 2.04 to 2.34 Å and 1 Al at 3.14 Å. Those two atoms are 3.14 Å apart.", "largest_force_eV_per_Å": 0.03, "triplet_above_the_closed_shell_at_this_structure_and_k_point_eV": 0.84, "nearest_and_most_shifted_atoms": {"columns": "atom, x, y and z (Å from the defect's middle), Bader charge (e), and initial-state shift (eV; Al 2p, Hf 4f, La 3d and O 1s) from its own site in the perfect crystal, or for one of the defect's own atoms from its reference", "rows": ["Al1 0.001 1.275 0.918 +2.44 -0.10", "Hf2 0.000 -1.275 -0.918 +1.88 -0.66", "O3 0.001 -0.463 1.276 -1.53 +0.21", "O4 1.506 2.213 1.104 -1.53 +0.08", "O5 -1.505 2.212 1.107 -1.53 +0.08", "O6 -0.001 0.940 -0.886 -1.51 +0.26", "O7 -1.952 -1.782 -0.611 -1.37 +0.21", "O8 1.952 -1.782 -0.615 -1.37 +0.21", "O9 -0.001 -2.697 -2.412 -1.42 +0.42", "La10 -1.966 2.403 -1.385 +2.09 +0.03", "La11 1.966 2.406 -1.386 +2.09 +0.02", "O12 -2.257 0.345 -2.901 -1.42 -0.30", "O13 2.250 0.351 -2.904 -1.42 -0.29", "La14 1.898 -1.958 1.854 +2.00 -0.06", "La15 -1.899 -1.959 1.855 +2.00 -0.06", "La16 -1.934 -4.179 -1.148 +2.01 +0.13", "O17 2.235 0.084 3.464 -1.41 -0.41", "O18 -2.234 0.083 3.466 -1.41 -0.41", "O19 0.003 3.957 3.468 -1.42 -0.30", "La20 -4.011 -0.849 -1.262 +2.09 -0.23"]}, "references": {"Al_La(0)": "One Al lies 0.88 Å from a 7-fold site of La, with 4 O at 1.79 to 1.82 Å.", "Hf_La(+1)": "One O lies between the sites, with 4 La at 2.30 to 2.57 Å and 3 O at 2.85 to 2.87 Å. One Hf lies on a 7-fold site of La, with 6 O at 2.11 to 2.17 Å. A 4-fold site of O is empty, 1.06 Å from the O and 2.64 Å from the Hf. Those two atoms are 3.70 Å apart. The empty site of O is of kind 2 of 2, which has 4 La at 2.37 to 2.45 Å in the perfect crystal."}, "primitive_cell_Å": ["3.9352 0.0000 0.0000", "-1.9676 3.4080 0.0000", "0.0000 0.0000 6.1270"], "supercell_matrix": [[2, 4, 0], [2, -2, 0], [-1, -2, -2]], "nearest_image_Å": 13.6}, "run_times": ["r²SCAN relaxation in VASP, with core levels and a triplet's single point, 3 runs (120 atoms): 2,129 to 3,326 s each on 16 vCPUs (AMD EPYC).", "r²SCAN relaxation of the perfect cell in VASP, with core levels (120 atoms): 1,021 s on 16 vCPUs (AMD EPYC).", "r²SCAN single point in VASP, and its Bader charges in critic2, 4 runs (120 atoms): 481 to 1,910 s each on 16 vCPUs (AMD EPYC).", "r²SCAN single points without a core hole and with each, in VASP, from a semilocal warm-up, 4 runs (120 atoms): 1,799 to 2,890 s each on 16 vCPUs (AMD EPYC, Intel Xeon).", "HSE06 single point without a core hole, in VASP, from a semilocal warm-up, 4 runs (120 atoms): 1,581 to 1,966 s each on 16 vCPUs (AMD EPYC, Intel Xeon).", "HSE06 single point with a core hole, in VASP, from a semilocal warm-up, 7 runs (120 atoms): 1,027 to 2,332 s each on 16 vCPUs (AMD EPYC, Intel Xeon).", "PBEsol single points without a core hole and with each, in VASP, from a semilocal warm-up, 4 runs (120 atoms): 328 to 1,007 s each on 16 vCPUs (AMD EPYC, Intel Xeon).", "PBEsol single point without a core hole, in VASP, from a semilocal warm-up (120 atoms): 292 s on 16 vCPUs (AMD EPYC)."]}